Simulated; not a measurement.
{"formula": "MgTeO3", "space_group": "Pnma", "property": "Seebeck coefficient against doping and temperature", "of": {"carriers": "holes"}, "method": {"name": "Boltzmann equation at a constant relaxation time, on r²SCAN's bands with spin–orbit coupling", "program": "The DFT code and BoltzTraP2 26.3.1", "known_error": "In our only tests with gaps over 1 eV in r²SCAN, on three oxides and TiCoSb, whose gaps reach 2.2 eV, it fell short of all 14 measured coefficients, typically by a third."}, "notes": ["BoltzTraP2 interpolated the bands from 244 k-points that symmetry leaves distinct, and misses further points near the edges by about 1 meV.", "Each mass is that of one parabolic band with as many holes and the same conductivity or Seebeck coefficient.", "The values without an axis are for grains of all orientations side by side.", "While one sign of carrier conducts, the coefficient depends on how the relaxation time changes with energy, and not on its length. The second set of values has scattering in proportion to the density of states, which in doped crystals missed measurements by more, nearly always falling short, and sometimes had the wrong sign.", "Doping only moves the Fermi level in the static crystal's bands, which is crude at 10²¹ per cm³. Phonon drag and polarons are left out, and whether the crystal can be so doped or so heated isn't calculated.", "The remaining notes are on the crystal's structure and ground state.", "The gap in r²SCAN is typically 20 to 30% too narrow, by our tests."], "caution": "Some of these results are doubtful; see the notes after them.", "values": {"net_doping_per_cm3": [1e+18, 1e+19, 1e+20, 1e+21], "seebeck_coefficient_microvolt_per_K": {"300 K": [709, 511, 313, 121], "600 K": [776, 578, 380, 184], "900 K": [810, 611, 413, 215]}, "seebeck_coefficient_with_scattering_by_density_of_states_microvolt_per_K": {"300 K": [695, 496, 299, 105], "600 K": [752, 554, 356, 159], "900 K": [784, 586, 388, 190]}, "seebeck_coefficient_by_axis_microvolt_per_K": {"a": {"300 K": [701, 502, 304, 113], "600 K": [768, 569, 371, 177], "900 K": [802, 604, 406, 208]}, "b": {"300 K": [723, 525, 327, 134], "600 K": [790, 592, 394, 197], "900 K": [823, 624, 426, 227]}, "c": {"300 K": [721, 522, 324, 130], "600 K": [785, 586, 388, 191], "900 K": [816, 617, 419, 219]}}, "conductivity_over_relaxation_time_1e18_per_ohm_m_s": {"300 K": [0.0081, 0.081, 0.81, 8.3], "600 K": [0.0082, 0.082, 0.82, 8.1], "900 K": [0.0078, 0.078, 0.78, 7.7]}, "conductivity_over_relaxation_time_by_axis_1e18_per_ohm_m_s": {"a": {"300 K": [0.015, 0.15, 1.4, 14], "600 K": [0.014, 0.14, 1.4, 13], "900 K": [0.013, 0.13, 1.2, 12]}, "b": {"300 K": [0.0032, 0.032, 0.33, 3.7], "600 K": [0.0037, 0.037, 0.37, 3.8], "900 K": [0.0037, 0.037, 0.37, 3.8]}, "c": {"300 K": [0.0066, 0.066, 0.66, 7.3], "600 K": [0.0072, 0.072, 0.72, 7.4], "900 K": [0.0071, 0.071, 0.71, 7.1]}}, "fermi_level_below_the_valence_band_top_eV": {"300 K": [-0.16, -0.1, -0.03, 0.05], "600 K": [-0.35, -0.23, -0.11, 0.03], "900 K": [-0.57, -0.39, -0.21, -0.01]}, "conductivity_mass_in_electron_masses": {"300 K": [3.5, 3.5, 3.5, 3.4], "600 K": [3.5, 3.5, 3.5, 3.5], "900 K": [3.6, 3.6, 3.6, 3.7]}, "seebeck_mass_in_electron_masses": {"300 K": [5.3, 5.3, 5.2, 4.6], "600 K": [4.5, 4.5, 4.4, 4.2], "900 K": [3.9, 3.9, 3.8, 3.6]}, "highest_power_factor_over_relaxation_time_1e10_W_per_m_K2_s": {"300 K": 13, "600 K": 28, "900 K": 35}, "doping_at_that_power_factor_per_cm3": {"300 K": 6e+20, "600 K": 1e+21, "900 K": 1e+21}, "seebeck_coefficient_at_that_power_factor_microvolt_per_K": {"300 K": 160, "600 K": 184, "900 K": 215}, "gap_of_these_bands_eV": 3.85}, "structure": {"cell": {"a": 5.999, "b": 7.641, "c": 5.292}, "sites": [["Mg", "4a", 0, 0, 0], ["Te", "4c", 0.009, 0.25, 0.4871], ["O", "4c", 0.4477, 0.25, 0.6604], ["O", "8d", 0.1814, 0.5672, 0.6413]], "relaxed_in": "r²SCAN", "starting_structure": "a guess, made by putting other elements into another crystal's structure, and relaxing or resizing it with learned potentials"}, "ground_state": {"method": "r²SCAN", "program": "dft", "energy_above_hull_meV_per_atom": 62, "magnetic_order": "none"}, "notes_on_the_results": {"notes": ["The bands have a gap of 3.85 eV, against a gap of 3.91 eV without spin–orbit coupling.", "Within 0.3 eV of their top, the valence bands have maxima at Γ (one valley) and at the zone-boundary point k = (0, 0.5, 0) (one valley, 0.03 eV lower). Here k is in the reciprocal axes of the conventional cell. Valleys with a barrier of under 15 meV between them count as one.", "The highest power factor is sought among the dopings of 10¹⁷ to 10²¹ per cm³ that give the coefficient the carriers' own sign, and leave the Fermi level within 0.5 eV of the gap. At 600 and 900 K it is still rising at one of those limits.", "The remaining notes are on the crystal's structure and ground state.", "Only estimates put some other structures of this formula higher, so one may still be lower. They rest partly on a stored DFT result in the DFT code's r²SCAN+rVV10, shifted by a fit to the scale of the DFT code's r²SCAN, and partly on a structure that a learned potential relaxed, and DFT didn't."]}, "run_times": {"this_property": ["r²SCAN+SOC single point with band energies, 3 runs (20 atoms, 36 k-points): from 22 s (bands at 39 k-points) to 82 s (bands at 169 k-points) on 16 vCPUs (Intel Xeon), summing to 2.7 min.", "BoltzTraP2, band interpolation and Boltzmann transport (20 atoms, 11 bands, 244 irreducible k-points): 4 s on 4 vCPUs (AMD EPYC).", "BoltzTraP2, band interpolation and search for valleys (20 atoms, 11 bands, 244 irreducible k-points): 3 s on 4 vCPUs (AMD EPYC).", "Together these used 43 vCPU-minutes."]}}